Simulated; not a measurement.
{"formula": "BaZn3Sn3", "space_group": "R-3m", "property": "optical response and colour of a metal", "method": {"name": "r²SCAN", "program": "dft", "known_error": "In our tests on 21 metals, its reflectance near 633 nm missed the measured one by 4 percentage points in the median, but by 19 to 28 in copper, TiN and AuAl₂, and in an earlier test by 38 in VN."}, "notes": ["The spectrum is that of independent particles, without local fields or spin–orbit coupling. The free electrons' damping isn't calculated, but taken as 0.1 eV. The transitions between bands are smeared by 0.1 eV, and their lifetimes, which would smooth peaks and dips, are left out.", "A reflectance is a flat surface's at normal incidence, and the colour is that of its mirror reflection in daylight. They and ε are means over polarisations. The film is free-standing and has that mean ε, and the sunlight is AM1.5G. The sphere is far smaller than the wavelength, and a value for a range is a mean over photon energy. The dip is the lowest clear local minimum from 390 to 750 nm, and its place is only rough.", "The lowest plasmon is taken as the first energy at which ε₁ rises through zero with an ε₂ under 2, or under 5 if that zero is sharp. The strongest peak of energy loss can lie far higher. Over 8 eV ε₁ often grazes zero, so the plasmon can be many eV wide, and another zero could have counted. Its energy hasn't been tested against measurement.", "The remaining notes are on the crystal's structure and ground state.", "r²SCAN puts grey tin, the reference for Sn, about 0.1 eV per atom too far below white tin, the metal (against the real difference in Mehl et al., arXiv:2010.07168). So a metal's formation energy can be about 0.1 eV too high for each Sn atom, as our fit to measured intermetallics also finds, with a wide scatter. That changes its energy above the hull only where elemental Sn is a competing phase."], "values": {"unscreened_plasma_energy_of_free_electrons_eV": 2.28, "least_unscreened_plasma_energy_over_polarisations_eV": 1.43, "polarisation_of_plasmon_and_onset": "across c", "lowest_plasmon_eV": 11.53, "interband_onset_eV": null, "reflectance_percent": {"450 nm": 61, "550 nm": 55, "633 nm": 55, "650 nm": 55}, "permittivity_at_633_nm": {"ε1": 5.1, "ε2": 21}, "dip_in_reflectance": {"wavelength_nm": 690, "reflectance_percent": 54}, "interband_ε2": {"0.5 eV": 93, "0.75 eV": 48, "1 eV": 27, "1.25 eV": 21, "1.5 eV": 20, "2 eV": 21, "3 eV": 23, "5 eV": 4.5}, "colour_CIELAB": {"L*": 79, "a*": 3, "b*": -5, "C*": 6}, "sunlight_absorbed_by_an_opaque_piece_percent": 42, "daylight_through_a_10_nm_film_percent": 22, "width_of_hyperbolic_range_eV": 0.0, "absorption_of_a_small_sphere_in_water_um2_per_um3": {"400 to 700 nm": 9.9, "700 to 1350 nm": 3.9}, "mean_interband_ε2_from_800_to_2500_nm": 37}, "structure": {"cell": {"a": 6.792, "c": 27.568}, "sites": [["Ba", "6c", 0, 0, 0.1997], ["Zn", "18h", 0.1258, 0.8742, 0.6837], ["Sn", "18h", 0.1552, 0.8448, 0.0821]], "relaxed_in": "r²SCAN", "starting_structure": "a calculated one from the Alexandria database"}, "ground_state": {"method": "r²SCAN", "program": "dft", "energy_above_hull_meV_per_atom": 125, "magnetic_order": "none"}, "notes_on_the_results": {"notes": ["The free electrons' plasma energy is 2.28 eV (2.6 across c and 1.4 along c). The plasmon is given for light polarised across c, where the crystal conducts best. That polarisation's ε₁ first rises through zero at 0.16 eV, but with an ε₂ of 341 that is too damped to count as a plasmon. The lowest zero that is sharp, or has little loss, is the plasmon at 11.53 eV.", "Up to 8 eV, the mean ε₂ of the transitions between bands has a local peak of 28 at 2.8 eV. For light polarised across c, the ε₂ of the transitions between bands is already over 1 at 0.3 eV, the lowest energy that is looked at, so no onset is given. A clear window, in which it stays under 1 just above the plasmon, is looked for only where the plasmon lies under 5 eV.", "At 633 nm, by axis, ε is −2.9 + 25i across c and 21 + 14i along c. Depending on the polarisation, it reflects 59% across c and 46% along c, a contrast of 13 points.", "The absorption of a small sphere of it in water has no strong, clear peak between 0.5 and 5 eV, but rises to 95 μm² per μm³ by 5 eV. The sphere's plasmon needs ε₁ near −3.5 and a small ε₂.", "From 0.38 eV to 2.91 eV, ε₁ is negative for one polarisation and positive for another. But to count as hyperbolic it has to be larger in size than ε₂ in both, and no such range is 0.05 eV wide. Within that stretch it comes nearest at 1.00 eV, where ε is −23 + 38i across c and 15 + 6.2i along c.", "The remaining notes are on the crystal's structure and ground state.", "The crystal's relaxation began in space group R-3 with 14 atoms in the primitive cell, and ended within 0.03 Å of the higher symmetry of space group R-3m."]}, "run_times": {"this_property": ["r²SCAN single point with independent-particle optics (14 atoms, 196 k-points, 200 bands, k·p interpolation between the k-points): 64 s on 16 vCPUs (Intel Xeon)."]}}